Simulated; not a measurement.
{"fragment": "Al(CH3CH(CH2)CH3)2(Me-amd)", "formula": "AlC12H27N2", "abbreviations": {"CH3CH(CH2)CH3": "isobutyl, C4H9", "Me-amd": "N,N'-dimethylacetamidinate, C4H9N2"}, "face": "RuAl(100)", "about": "Part of a network of reactions for the thermal atomic layer deposition of RuAl on itself. The slab was cut from the crystal at rev-vdW-DF2's lattice (a = 2.993 Å), and is 8.8 Å thick, with its lowest 57% of atoms held and Al outermost. In rev-vdW-DF2 it had the lowest surface energy of 8 endings of 5 low-index faces that aren't polar, each in its smallest cell, at chemical potentials midway between those of the film's equilibria with its two neighbouring solids. In rev-vdW-DF2's tests of this slab with Cl, CO and an adatom, a finer k-mesh than the energies' moved an energy of adsorption by up to 0.02 eV (0.9%), a wider cell (where the site was the same) by 0.02 eV (0.9%), and more held layers by 0.02 eV (1.2%), where the percentages are of those energies' mean size.", "method": "Plane-wave PAW DFT. rev-vdW-DF2 made the structures and vibrations, from starts that learned potentials proposed, and r²SCAN+rVV10, optB88-vdW and RPBE are single points on those structures. optB88-vdW is close kin to rev-vdW-DF2, so their agreement shows little, and RPBE has no dispersion, so it binds large fragments too weakly. A star marks what is adsorbed. Each fragment is alone in its cell on a clean face, where a film that grows is crowded and rough. Energies are electronic, with no zero-point energy unless they say so. The slab is Al72Ru54, with its lowest 72 atoms held, in a cell of 1.61 nm² by 30 Å, with a dipole correction. Its k-mesh is 2×2 shifted for structures and 3×3 for energies, which are extrapolated from a Gaussian smearing of 0.2 eV. Each energy had a search for lower electronic states. rev-vdW-DF2's also tested for a magnet, and the other methods have spin only where it found one. Free molecules and solids were relaxed in rev-vdW-DF2 too, in cells and meshes of their own, and each method has one cutoff for them and the slab. Atoms count as bonded within 1.22 times the sum of their covalent radii plus 0.1 Å, and hollows of different stacking aren't told apart. Wavenumbers are with the slab held still, so by the reduced mass the stretch of a bond to one of its atoms is too low, by up to about half where that atom is much the lighter.", "search": "The learned potential PET-MAD relaxed 112 starts, which were made by docking it at random sites. It then tried 96 changes to the lowest. Another learned potential relaxed 144 more starts. DFT relaxed 4 of the proposed structures.", "known_errors": ["Against 9 binding energies of H, O and small molecules on Ru, Rh and Ir, derived from measurements, the mean absolute error was 0.33 eV (29% of the mean size) in rev-vdW-DF2, 0.49 (43%) in r²SCAN+rVV10, 0.33 (29%) in optB88-vdW and 0.29 (25%) in RPBE. In rev-vdW-DF2, all of them were too strong. RPBE's error is mostly that of NH₃ and two alkanes, which it binds too weakly or not at all. In rev-vdW-DF2, 7 differences between them of over 0.2 eV (0.61 on average) were 25% off, and 100% had the right sign. So rev-vdW-DF2 missed our pass mark (0.2 eV and 25%, with differences under 50% off and 85% right in sign). Trends between faces are barely tested. No measured case had a halogen, a precursor or a large ligand, or was on Mo or a compound.", "In all 26 whole reactions that were checked against tabulated enthalpies (of metal halides, carbonyls and RuO₄), all four methods put the way from the gaseous precursor to the film too far uphill, by a mean 1.6 to 1.9 eV a molecule (47% to 57% of the mean size). Their spread doesn't show this error, and how it's shared among the steps is unknown.", "A random 75 early fragments were searched again, about three times as hard and from another seed. In rev-vdW-DF2 that found a state over 0.1 eV lower (3% of a mean formation energy) in 6 of them, by at most 0.8 eV. The larger ones among them had had about 50 to 65 starts on PET-MAD, where later ones have 112."], "first_starts_that_became_something_else_on_PET-MAD": {"Al(CH3CH(CH2)CH3)(Me-amd)* + CH3CH(CH2)CH3*": 4}, "adsorption_energy_eV": {"reaction": "Al(CH3CH(CH2)CH3)2(Me-amd)(g) → Al(CH3CH(CH2)CH3)2(Me-amd)*", "rev-vdW-DF2": -1.86, "r²SCAN+rVV10": -1.94, "optB88-vdW": -1.98, "RPBE": 0.28, "range": "2.26 eV, 149% of their mean size (0.12 eV without RPBE)", "signs": "differ, but only by RPBE's"}, "formation_energy_eV": {"reaction": "Al(solid) + 12 CH4(g) + 2 NH3(g) → Al(CH3CH(CH2)CH3)2(Me-amd)* + 13.5 H2(g)", "rev-vdW-DF2": 6.58, "r²SCAN+rVV10": 7.71, "optB88-vdW": 6.11, "RPBE": 11.11, "range": "5.00 eV, 63% of their mean size (1.60 eV without RPBE)", "signs": "agree"}, "desorption": {"about": "Whole, by detailed balance with an ideal gas, assuming that every collision sticks with no barrier, on 15 sites a nm². It may react sooner. The adsorbate's atoms vibrate harmonically on a rigid slab, with imaginary modes and those under 50 cm⁻¹ raised to that, which understates the entropy of what is loosely bound.", "°C": [200, 300, 400], "rev-vdW-DF2_zero_point_change_on_adsorbing_eV": 0.02, "free_energy_of_adsorption_at_10_Pa_eV": {"rev-vdW-DF2": [-0.19, 0.16, 0.5], "r²SCAN+rVV10": [-0.26, 0.08, 0.42], "optB88-vdW": [-0.31, 0.04, 0.38]}, "log10_rate_constant_per_s": {"rev-vdW-DF2": [1.7, 5.1, 7.4], "r²SCAN+rVV10": [0.9, 4.4, 6.8], "optB88-vdW": [0.4, 4.0, 6.5], "range": [1.3, 1.1, 0.9]}, "unbound_at_this_structure_or_too_weakly_bound_for_a_rate_in": ["RPBE"]}, "in_rev-vdW-DF2": {"bonded": "Al to 3 Al and 1 Ru; C to 1 Al; N to 1 Al (×2)", "bonds_to_the_slab_Å": {"Al1–Ru(s)": [2.62], "Al1–Al(s)": [2.64, 2.74, 3.08], "C2–Al(s)": [2.46], "N32–Al(s)": [2.0], "N38–Al(s)": [2.04]}, "own_bonds_Å": {"Al1–C2": 2.12, "C2–C5": 1.55, "C5–C7": 1.53, "C5–C11": 1.53, "Al1–C15": 2.02, "C15–C18": 1.54, "C18–C20": 1.53, "C18–C24": 1.53, "Al1–N32": 2.25, "C28–N32": 1.48, "N32–C33": 1.39, "C33–C34": 1.51, "C33–N38": 1.32, "N38–C39": 1.47}, "bader_charge_e": -0.71, "bader_charges_e": {"Al1": 2.04, "C2": -0.73, "C5": 0.09, "C7": 0.02, "C11": 0.02, "C15": -0.63, "C18": 0.08, "C20": 0.03, "C24": 0.02, "C28": 0.29, "N32": -1.42, "C33": 0.96, "C34": 0.01, "N38": -1.31, "C39": 0.31}, "work_function_eV": {"clean": 3.39, "with_it": 2.81}, "d_band_centre_of_the_bonded_atoms_when_clean_eV": -1.23, "largest_move_of_a_slab_atom_Å": 0.53, "wavenumbers_cm-1": "37 49 52 66 70 73 78 93 98 121 125 130 157 170 177 188 205 216 225 226 237 240 243 251 267 284 288 333 339 357 372 379 388 400 435 438 529 534 571 575 593 620 625 798 798 812 886 896 923 935 937 949 952 992 1001 1010 1021 1043 1057 1068 1082 1087 1099 1122 1137 1143 1158 1168 1175 1240 1270 1274 1276 1303 1308 1338 1342 1347 1357 1358 1366 1376 1398 1402 1410 1415 1418 1422 1424 1427 1429 1431 1442 1443 1445 1447 1451 1457 1513 2657 2759 2867 2896 2901 2903 2911 2913 2918 2924 2924 2938 2943 2963 2964 2973 2974 2975 2978 2984 2986 2990 2993 3006 3011 3013 3053", "poses_and_their_eV_above_it_on_the_structures_mesh": [["N to 1 Al (×2); C to 1 Al", -0.06], ["Al to 3 Al and 1 Ru; C to 1 Al; N to 1 Al (×2)", 0.0], ["Al to 4 Al and 1 Ru; C to 1 Al; N to 1 Al (×2)", 0.05], ["Al to 4 Al and 1 Ru; C to 1 Al; N to 1 Al", 0.16]], "structure_Å": "Al1 0.00 0.00 1.88; C2 2.00 -0.03 2.57; H3 2.16 1.04 2.84; H4 2.92 -0.24 1.97; C5 2.21 -0.89 3.84; H6 1.38 -0.70 4.54; C7 3.51 -0.49 4.55; H8 3.51 0.57 4.82; H9 3.67 -1.08 5.47; H10 4.38 -0.66 3.89; C11 2.23 -2.39 3.52; H12 1.32 -2.71 2.98; H13 2.33 -2.99 4.43; H14 3.09 -2.63 2.87; C15 -1.06 -0.72 3.44; H16 -0.52 -1.62 3.78; H17 -0.93 0.00 4.27; C18 -2.55 -1.08 3.29; H19 -2.93 -0.75 2.29; C20 -3.46 -0.39 4.32; H21 -4.51 -0.65 4.16; H22 -3.18 -0.69 5.34; H23 -3.38 0.71 4.26; C24 -2.77 -2.59 3.36; H25 -2.51 -2.97 4.36; H26 -2.12 -3.12 2.63; H27 -3.81 -2.87 3.14; C28 -1.59 2.39 2.82; H29 -1.59 2.12 3.88; H30 -2.33 1.76 2.30; H31 -1.93 3.44 2.72; N32 -0.27 2.21 2.17; C33 0.72 2.93 2.83; C34 0.77 2.84 4.34; H35 1.81 2.75 4.69; H36 0.22 1.97 4.70; H37 0.34 3.74 4.81; N38 1.61 3.65 2.18; C39 2.66 4.31 2.97; H40 3.34 3.57 3.43; H41 3.26 4.93 2.30; H42 2.23 4.95 3.76; Ru(s) -0.34 -0.18 -0.72; Al(s) 1.95 -0.21 0.11; Al(s) -0.36 -2.46 0.05; Al(s) -0.36 2.11 0.17; Al(s) 1.73 3.96 0.17"}, "run_times": ["a search for a fragment's poses with the learned potential PET-MAD (168 atoms): 2,331 s on 16 vCPUs (Intel Xeon).", "relaxations with a learned potential, and not DFT (168 atoms): 43 s on one shared H100.", "rev-vdW-DF2 relaxation of a slab, 5 runs (126 to 168 atoms): 84 to 623 s each on 16 vCPUs (AMD EPYC, Intel Xeon).", "rev-vdW-DF2 single point on a slab, with a search for lower electronic states, 4 runs (126 to 168 atoms): 59 to 2,635 s each on 16 vCPUs (AMD EPYC, Intel Xeon).", "r²SCAN+rVV10 single point on a slab, with a search for lower electronic states, 2 runs (126 to 168 atoms): 273 to 282 s each on 16 vCPUs (AMD EPYC).", "optB88-vdW single point on a slab, with a search for lower electronic states, 2 runs (126 to 168 atoms): 100 to 197 s each on 16 vCPUs (AMD EPYC, Intel Xeon).", "RPBE single point on a slab, with a search for lower electronic states, 2 runs (126 to 168 atoms): 68 to 291 s each on 16 vCPUs (AMD EPYC, Intel Xeon).", "rev-vdW-DF2 force constants of an adsorbate by finite differences in the DFT code, 7 runs (168 atoms): 1,139 to 3,004 s each on 16 vCPUs (AMD EPYC, Intel Xeon)."]}